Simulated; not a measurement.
{"formula": "SrHgGeSe4", "space_group": "Ama2", "property": "electric field gradients and quadrupole couplings", "method": {"name": "r²SCAN+rVV10", "program": "dft", "known_error": "These runs use's own PAW data, which differ from the ground state's."}, "notes": ["The gradients are for atoms at rest. Vzz is the tensor's principal value of largest size. A coupling is the size of eQVzz/h, for the isotope's tabulated quadrupole moment Q (Stone, IAEA, INDC(NDS)-0833, 2021). A site's number counts its element's sites in the structure's order.", "Spin–orbit coupling is left out, which can move the gradients at and beside Hg. In our tests it moved some heavy elements' by next to nothing, and Bi's in Bi₂Se₃ by over half.", "We haven't compared a gradient at Hg with measurement, so the known error doesn't cover it.", "The remaining notes are on the crystal's structure and ground state.", "The gap in r²SCAN+rVV10 is typically 20 to 30% too narrow, by our tests."], "caution": "Some of these results are doubtful; see the notes after them.", "values": {"sites": {"Sr": {"Vzz_1e21_V_per_m2": -2.93, "asymmetry": 0.86, "isotope": "87Sr", "quadrupole_coupling_size_MHz": 21.6, "highest_NQR_line_MHz": 3.37}, "Hg": {"Vzz_1e21_V_per_m2": -22.5, "asymmetry": 0.46, "Vzz_axis": "towards a neighbouring Se", "isotope": "201Hg", "quadrupole_coupling_size_MHz": 210, "highest_NQR_line_MHz": 109}, "Ge": {"Vzz_1e21_V_per_m2": -2.9, "asymmetry": 0.81, "isotope": "73Ge", "quadrupole_coupling_size_MHz": 13.7, "highest_NQR_line_MHz": 2.16}, "Se1": {"Vzz_1e21_V_per_m2": -30.5, "asymmetry": 0.67}, "Se2": {"Vzz_1e21_V_per_m2": 32.9, "asymmetry": 0.41}, "Se3": {"Vzz_1e21_V_per_m2": 28.6, "asymmetry": 0.82}}}, "structure": {"cell": {"a": 10.827, "b": 10.739, "c": 6.687}, "sites": [["Sr", "4a", 0, 0, 0], ["Hg", "4b", 0.25, 0.1675, 0.4406], ["Ge", "4b", 0.25, 0.2821, 0.9834], ["Se", "4b", 0.25, 0.0896, 0.8022], ["Se", "4b", 0.25, 0.4357, 0.7379], ["Se", "8c", 0.0755, 0.2709, 0.1973]], "relaxed_in": "r²SCAN+rVV10", "starting_structure": "a measured one from the Crystallography Open Database"}, "ground_state": {"method": "r²SCAN+rVV10", "program": "dft", "energy_above_hull_meV_per_atom": 0, "magnetic_order": "none"}, "notes_on_the_results": {"notes": ["Where the asymmetry is near 1, Vzz's sign and axis say little."]}, "run_times": {"this_property": ["r²SCAN+rVV10 single point with electric field gradients (14 atoms, 108 k-points): 74 s on 4 vCPUs (Intel Xeon)."]}}